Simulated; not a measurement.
{"formula": "Cu2Mo(NH3)4(CN)8", "space_group": "Fdd2", "property": "Bader charges", "method": {"name": "r²SCAN+rVV10, with Bader's analysis of the density", "program": "our DFT code", "known_error": "In our tests on over 100 crystals, our DFT code's and VASP's mean charges of an element differed by 0.01 e in the median, and by about 0.3 e at most, in perchlorates, where our DFT code's match a calculation with all the electrons."}, "notes": ["Sites are numbered by element in the order of the structure's list, and are given only where an element's atoms differ by 0.05 e or more.", "A Bader charge is not an oxidation state: in a salt it's usually smaller, and in an alloy it also counts how the atoms share the space.", "Our own script averages the atoms' charges, and gives any maximum of the density on a bond between two like atoms of a non-metal or metalloid to those atoms.", "The remaining notes are on the crystal's structure and ground state.", "Without a U, the gap in r²SCAN+rVV10 of a compound with moments on an open d shell can be several times too narrow.", "r²SCAN+rVV10 can choose the wrong magnetic order, or give one to a crystal that really has none."], "caution": "The crystal's structure or ground state is in some doubt; see the notes after the results.", "structure": {"cell": {"a": 16.156, "b": 22.655, "c": 8.967}, "sites": [["Cu", "16b", 0.0656, 0.2079, -0.0015], ["Mo", "8a", 0, 0, 0.2179], ["C", "16b", 0.0143, 0.4414, 0.907], ["C", "16b", 0.0298, 0.0861, 0.1404], ["C", "16b", 0.0773, 0.4848, 0.5282], ["C", "16b", 0.1259, 0.0049, 0.2853], ["N", "16b", 0.018, 0.1737, 0.8094], ["N", "16b", 0.0247, 0.4112, 0.0105], ["N", "16b", 0.0511, 0.1306, 0.0891], ["N", "16b", 0.0549, 0.2588, 0.5696], ["N", "16b", 0.0938, 0.285, 0.8984], ["N", "16b", 0.1165, 0.4807, 0.4204], ["H", "16b", -0.0191, 0.2026, 0.7541], ["H", "16b", 0.0164, 0.3627, 0.3332], ["H", "16b", 0.0632, 0.1617, 0.7365], ["H", "16b", 0.07, 0.2885, 0.7936], ["H", "16b", 0.0708, 0.3195, 0.959], ["H", "16b", 0.094, 0.0411, 0.6376]], "relaxed_in": "r²SCAN+rVV10", "starting_structure": "a measured one from the Crystallography Open Database"}, "values": {"mean_charges_e": {"Cu": 1.2, "Mo": 1.87, "C": 0.83, "N": -1.34, "H": 0.43}, "charges_of_unlike_sites_e": {"C1": 0.79, "C2": 0.85, "C3": 0.86, "C4": 0.82, "N1": -1.11, "N2": -1.44, "N3": -1.45, "N4": -1.47, "N5": -1.14, "N6": -1.45}, "mean_basin_volumes_Å3": {"Cu": 10.9, "Mo": 10.5, "C": 10.0, "N": 18.8, "H": 4.0}}, "ground_state": {"method": "r²SCAN+rVV10", "program": "our DFT code", "energy_above_hull_meV_per_atom": 269, "magnetic_order": "ferromagnetic", "kind_of_order_is_decided_in_this_method": false}, "notes_on_the_results": {"notes": ["The basins leave out 6% of the cell, where the density is under 0.001 electrons per bohr³.", "The remaining notes are on the crystal's structure and ground state.", "The magnetic order is undecided, since the lowest states are too close to rank with confidence.", "The gap depends on the order: in r²SCAN+rVV10 and on the same k-points, another state, with opposed spins and no net moment, has a gap that is 0.06 eV wider."]}, "run_times": {"this_property": ["Our DFT code, r²SCAN+rVV10 single point with Bader charges (70 atoms, 75 k-points, spin-polarised): 3.8 min on 16 vCPUs (AMD EPYC)."]}}